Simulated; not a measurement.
{"formula": "LaCuO2", "space_group": "R-3m", "property": "the optical frequencies, with the atoms that move in each", "method": {"name": "lattice dynamics at Γ, starting from the crystal as relaxed in PBE", "program": "our DFT code", "run_in": "PBE", "as_run": ["Our DFT code calculated the vibrations at Γ by perturbation theory in PBE, for the relaxed crystal."], "in_general": "The harmonic frequencies at the zone centre of the primitive cell are calculated in the ground state's own method and magnetic order, for a metal or an insulator. They leave out the longitudinal shift, anharmonicity and the rest of the zone, so they can't show that a crystal is stable. Against 15 or more crystals' measurements, r²SCAN's and HSE06's highest frequency was typically 2 or 3% off, more if soft. Our DFT code gives the force constants, or VASP the forces on displaced atoms, from which our own scripts take them. The scripts impose the crystal's symmetry and the acoustic sum rule, and find the modes."}, "notes": ["Our DFT code calculated the vibrations at Γ by perturbation theory in PBE, for the relaxed crystal."], "values": {"lowest_optical_vibration_at_Γ_in_cm⁻¹": 110, "highest_vibration_at_Γ_without_the_longitudinal_shift_in_cm⁻¹": 621}, "structure": {"cell": {"a": 3.866, "c": 17.034}, "sites": [["La", "3a", 0, 0, 0], ["Cu", "3b", 0, 0, 0.5], ["O", "6c", 0, 0, 0.3935]], "relaxed_in": "PBE", "starting_structure": "a measured one from the Crystallography Open Database"}, "notes_on_the_results": {"notes": ["Optical vibrations at Γ in cm⁻¹, each with the element that has the largest share of its kinetic energy: 110 (×2, 67% Cu), 189 (43% Cu), 267 (×2, 86% O), 287 (×2, 100% O), 586 (70% O), 621 (100% O). In a polar crystal these are the transverse frequencies.", "Each element's frequency in cm⁻¹, if one of its atoms moved in every primitive cell, all in step, with the other atoms held, as a root mean square over sites and directions: La 106, Cu 219 and O 391. That leaves out the forces between an atom and its own copies, the nearest 3.9 Å away, so an atom that moved alone could be far faster. The root mean square of all the frequencies at Γ, with the three acoustic ones as zero, is 302 cm⁻¹."]}, "run_times": {"this_calculation": ["Our DFT code, PBE DFPT Γ-point phonons with their ground state (4 atoms, 196 k-points): 28 s on 4 vCPUs (Intel Xeon)."]}}